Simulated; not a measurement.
{"formula": "Sr2ZnIn3", "space_group": "Pmm2", "property": "orbital make-up of the electronic states", "method": {"name": "r²SCAN, with Löwdin's projections of the states", "program": "our DFT code", "known_error": "In our tests on 61 crystals, our DFT code and VASP agreed within 0.05 eV on a centre and 1 point on a share nine times in ten, but another choice of orbitals often changes a share by 10 to 60% of itself, and typically moves a centre by 0.1 eV, or by 0.3 for an early metal's d and 0.7 for a metal's p."}, "notes": ["Our DFT code projects the states on free atoms' orbitals, made orthogonal by Löwdin's method, and our own script averages over energy, so counts and shares are approximate.", "A shell's centre is the mean energy of the middle 80% of its filled states, over all its element's atoms, and its marks are the means around their 10% and 90% points. Its count includes its share of the bonds, so a formally empty shell has one too.", "In our tests against measurement (in arXiv:1505.05245 and arXiv:2007.11150), r²SCAN put the d states of Zn and Cd 1.6 to 3.2 eV too high.", "Energies are from the Fermi level, and states are counted down to −17 eV. A shell may have gaps between its marks, so its centre is a mean and needn't be a level. Weight in a distant band can pull a mark far out, and the centre too.", "Densities of states are of both spins, and are converged to about 5%, except beside narrow peaks and in dips. Those at the Fermi level are averaged over about 0.1 eV, so beside a steep edge they take in its tail.", "The rest of the states lies in shells that aren't named, such as most elements' outer s, or in no orbital, as between the atoms. Most metals' empty p shells aren't projected on, so their neighbours' counts and shares take in part of that weight.", "The empty d shell of Sr is projected on for the shares, and not for the counts.", "The d shell of Sr is wide enough to take in part of the neighbours' states, so its weight at the Fermi level can be too high.", "These states are calculated without spin–orbit coupling, which would split In 5p."], "caution": "The crystal's structure or ground state is in some doubt; see the notes after the results.", "values": {"filled_shells": {"Zn 3d": {"electrons_per_atom": 10.0, "centre_eV": -7.45, "lower_mark_eV": -7.6, "upper_mark_eV": -7.3}, "In 5s": {"electrons_per_atom": 1.3, "centre_eV": -5.74, "lower_mark_eV": -7.7, "upper_mark_eV": -2.5}, "In 5p": {"electrons_per_atom": 2.8, "centre_eV": -2.03, "lower_mark_eV": -5.5, "upper_mark_eV": -0.5}}, "states_at_the_fermi_level_per_eV_per_atom": 0.38, "mean_states_per_eV_per_atom_in_ranges_from_the_fermi_level": {"−1.5 to 0 eV": 0.52, "−0.3 to 0 eV": 0.38, "0 to 0.3 eV": 0.43, "0 to 1.5 eV": 0.5}, "shares_at_the_fermi_level_percent": {"In 5p": 50, "Sr 4d": 38, "In 5s": 2, "the rest": 10}, "states_at_the_fermi_level_per_eV_per_atom_of_its_element": {"Sr 4d": 0.43, "Zn 3d": 0.006, "In 5s": 0.016, "In 5p": 0.38}}, "structure": {"cell": {"a": 4.211, "b": 4.888, "c": 8.471}, "sites": [["Sr", "1a", 0, 0, 0], ["Sr", "1b", 0, 0.5, 0.4886], ["Zn", "1c", 0.5, 0, 0.3238], ["In", "1c", 0.5, 0, 0.6462], ["In", "1d", 0.5, 0.5, 0.1716], ["In", "1d", 0.5, 0.5, 0.8287]], "relaxed_in": "r²SCAN", "starting_structure": "a calculated one from the Alexandria database"}, "ground_state": {"method": "r²SCAN", "program": "our DFT code", "energy_above_hull_meV_per_atom": 36, "magnetic_order": "none"}, "notes_on_the_results": {"notes": ["Within 1.5 eV of the Fermi level the density of states, per eV and atom and averaged over about 0.1 eV, is highest (0.69) at −1.20 eV. Within 1.5 eV of the Fermi level it is lowest (0.38) at the Fermi level.", "The remaining notes are on the crystal's structure and ground state.", "Another structure of this formula, one from Alexandria in space group Cm, lies 32 meV per atom below the crystal."]}, "run_times": {"this_property": ["Our DFT code, r²SCAN single point with density of states, 2 runs (6 atoms, 315 k-points, 1,792-point k-mesh for the density of states): 31 to 33 s each on 16 vCPUs (AMD EPYC).", "Of these, the runs added for the analysis of the shells (methods run: r²SCAN) used 8.8 vCPU-minutes.", "Of these, the runs added for the analysis of the Fermi level (methods run: r²SCAN) used 8.3 vCPU-minutes.", "A calculation may also rest on runs that weren't added for it."]}}